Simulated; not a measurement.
{"material": "PdIn with Cu on 1 of 10 Pd sites and Sb on 4 of 10 In sites", "family": "alloyed compounds of solder joints and wire bonds", "design": {"compound": "PdIn", "pad_additive": "Cu", "pad_percent": 10, "solder_additive": "Sb", "solder_percent": 40}, "formula": "Pd9CuIn6Sb4", "started_from": "a structure of the plain compound from a list of calculated crystals, which a learned potential may have relaxed", "space_group_of_that_start": "Pm-3m", "method": "r²SCAN, at 0 K, with the cell and atoms relaxed and without spin–orbit coupling", "check_against_measurements": {"summary": "For plain compounds the change of volume passed its check against diffraction, where differences between two missed by 1.6 percentage points (root mean square, 106 crystals), or 2.1 for those of Fe and Co (19). So did an additive's effect on it in alloys without Fe or Co, missing by 0.8 in 10 series. The heat was compared with calorimetry on 52 crystals, and on 11 additions, whose effects it missed by 3.7 kJ for each mole of atoms, against a bar of 2.5, and the energy above rivals is unchecked.", "properties": {"change of volume": {"bar": "missed, with an error in an additive's effect of 1.01 percentage points in alloys with Fe or Co, the only ones that missed, against a bar of 1 and 1.7 for predicting no change", "least_change_taken_as_resolved": "2.2 percentage points"}, "heat of reaction": {"bar": "missed, with an error in a change of 11 kJ for each mole of atoms, against a bar of 8 and 27 for predicting no change", "least_change_taken_as_resolved": "11.1 kJ/mol of atoms"}}}, "warnings": "The compound is in the lowest of the ordered structures that were tried, which isn't always the one that is known, and it may form only when hot or under pressure. Most measured compounds of Cu, Ni, Fe and Co give out more heat than is calculated, so a positive heat needn't mean that one doesn't form. The rivals are the elements and a list of binary compounds, calculated in the same way, with no solid solutions or ternary compounds. Phonons aren't tested.", "volume_change_on_forming_from_the_solid_elements_percent": -10.89, "heat_of_formation_kJ_per_mole_of_atoms": -36.68, "energy_above_its_rivals_kJ_per_mole_of_atoms": 10.28, "rivals_lowest_mixture_by_shares_of_the_atoms": {"Cu": 0.05, "Pd2In3": 0.417, "Pd5In3": 0.133, "PdSb": 0.4}, "largest_move_of_an_atom_on_relaxing_angstrom": 1.58, "largest_strain_of_the_cells_shape_percent": 19.2, "passes_the_test_of_stability": false, "test_of_stability": "On relaxing, no atom moves by over 0.6 Å and the cell's shape strains by at most 12%. The crystal also lies at most 5 kJ for each mole of atoms above its rivals, or, if the compound without additives already lies above its own rivals, at most 5 kJ more than that.", "volume_cubic_angstrom_per_atom": 19.148, "density_g_per_cm3": 9.527, "structure_before_relaxing": {"cell_angstrom": [[7.4508, 0.0, 0.0], [-2.9803, 6.8288, 0.0], [-1.4902, -0.6504, 7.2713]], "symbols": ["In", "Pd", "In", "Pd", "Sb", "Cu", "In", "Pd", "Sb", "Pd", "In", "Pd", "In", "Pd", "In", "Pd", "Sb", "Pd", "Sb", "Pd"], "fractional_positions": [[0.0, 0.6, 0.8], [0.25, 0.6, 0.55], [0.0, 0.8, 0.4], [0.25, 0.8, 0.15], [0.0, 0.2, 0.6], [0.25, 0.2, 0.35], [0.0, 0.4, 0.2], [0.25, 0.4, 0.95], [0.0, 0.0, 0.0], [0.25, 0.0, 0.75], [0.5, 0.8, 0.9], [0.75, 0.8, 0.65], [0.5, 0.4, 0.7], [0.75, 0.4, 0.45], [0.5, 0.6, 0.3], [0.75, 0.6, 0.05], [0.5, 0.0, 0.5], [0.75, 0.0, 0.25], [0.5, 0.2, 0.1], [0.75, 0.2, 0.85]]}, "structure_after_relaxing": {"cell_angstrom": [[7.0619, 0.2141, -0.0433], [-2.5512, 8.0403, -0.3494], [-1.4993, -1.2222, 6.7425]], "symbols": ["In", "Pd", "In", "Pd", "Sb", "Cu", "In", "Pd", "Sb", "Pd", "In", "Pd", "In", "Pd", "In", "Pd", "Sb", "Pd", "Sb", "Pd"], "fractional_positions": [[-0.07816, 0.62095, 0.8166], [0.20565, 0.57858, 0.55398], [-0.02484, 0.76471, 0.39161], [0.26075, 0.78598, 0.17752], [0.00695, 0.21369, 0.582], [0.34037, 0.31455, 0.21215], [0.0131, 0.41894, 0.17962], [0.2284, 0.47136, 0.91381], [0.05284, 0.01792, 0.08092], [0.23201, -0.10973, 0.79937], [0.54048, 0.75066, 0.89929], [0.81542, 0.91029, 0.68955], [0.45043, 0.36638, 0.6396], [0.75481, 0.39631, 0.43533], [0.52805, 0.63854, 0.3713], [0.65531, 0.50059, 0.05879], [0.46456, -0.01414, 0.55106], [0.72711, -0.04303, 0.27562], [0.55468, 0.15075, 0.06648], [0.77192, 0.26627, 0.80525]]}, "additives_sites": "One ordered arrangement, the lowest that the learned potential PET-MAD found on relaxing candidates. It also gave the starting volume.", "run_times": ["search of arrangements with the learned potential PET-MAD (20 atoms): 75 s on 16 vCPUs (AMD EPYC).", "r²SCAN relaxation of the cell, 2 runs (20 atoms): 4,285 to 4,887 s each on 16 vCPUs (Intel Xeon).", "r²SCAN bands in the DFT code (20 atoms): 150 s on 16 vCPUs (AMD EPYC)."]}